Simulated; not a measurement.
{"formula": "Bi3AsTe6", "space_group": "R3m", "property": "phonon spectrum", "method": {"name": "harmonic phonons by finite displacements in r²SCAN+rVV10", "program": "The DFT code for the forces and phonopy 4.13 for the interpolation, with our own scripts for the force constants and sums", "known_error": "In our tests of r²SCAN on insulators without moments, the highest optical frequency at Γ, without any longitudinal shift, was typically 1.3% from the measured one (91 crystals) and the entropy at 298 K 1.2% (62), with nine in ten within about 6 and 4%, but one soft polar mode was 30% too low."}, "notes": ["The force constants are from frozen waves at 4 distinct wavevectors, on a superlattice that is at least 8 Å across. One 10.5 Å across wasn't run, since it might have passed our limits on one calculation's memory, time or number of runs.", "The LO–TO splitting is from Born charges and ε∞ found by perturbation theory with r²SCAN.", "The optical frequencies at Γ are without the shift of the longitudinal modes.", "The sums over the modes are given whether or not the crystal survives to each temperature, and leave out anharmonicity and thermal expansion.", "An instability between the calculated wavevectors could be missed, as could a weak one to a uniform strain.", "The Debye temperature is that of a Debye spectrum with the same mean frequency, and can lie far from the usual one, which rests on the sound waves.", "The dispersion's lines are in the reciprocal axes of the conventional cell, and run from Γ up to the wave that doubles the primitive cell. A point with * is interpolated, which is least sure for the lowest branches, and can make a real mode imaginary. At ζ = 0 the longitudinal modes have their shift for that direction. On a superlattice under 10 Å across, a low mode with * can be off by half or more, as one was in our test of HfVGe.", "Wavevectors q are in the reciprocal axes of the conventional cell.", "The vibrations are calculated without spin–orbit coupling, which can shift them with such heavy atoms.", "The remaining notes are on the crystal's structure and ground state.", "Without spin–orbit coupling, the gap in r²SCAN+rVV10 of a compound of Pb, Bi or Po can be far wider than the real one, as it is in PbTe and Bi₂Te₃.", "With spin–orbit coupling a gap in r²SCAN+rVV10 is usually too narrow, so it needn't be nearer the real one than the gap without."], "caution": "Some of these results are doubtful; see the notes after them.", "values": {"has_imaginary_modes": null, "highest_frequency_cm-1": 176, "optical_frequencies_at_gamma_cm-1": [12, 12, 23, 38, 38, 41, 41, 52, 52, 58, 66, 79, 79, 103, 103, 105, 105, 108, 108, 111, 112, 112, 119, 141, 149, 152, 175], "highest_longitudinal_frequency_at_gamma_cm-1": 176, "frequencies_at_zone_boundary_cm-1": {"q = (0, 0, 3/2)": [9, 9, 11, 11, 15, 16, 38, 38, 41, 41, 56, 56, 59, 65, 77, 77, 104, 104, 104, 104, 110, 110, 112, 112, 118, 120, 147, 150, 152, 176], "q = (1/2, 0, 1/2)": [13, 27, 30, 38, 46, 49, 52, 53, 56, 64, 69, 70, 73, 84, 87, 94, 96, 101, 101, 103, 104, 105, 106, 109, 112, 113, 123, 124, 136, 156], "q = (0, 1/2, 1)": [13, 27, 30, 38, 47, 50, 52, 52, 56, 64, 69, 70, 72, 84, 87, 94, 95, 101, 102, 103, 104, 105, 106, 110, 112, 113, 122, 125, 136, 156]}, "dispersion_cm-1": {"(ζ, 0, 0)": {"ζ = 0": [0, 0, 0, 12, 15, 23, 38, 38, 41, 44, 52, 58, 66, 78, 79, 102, 103, 105, 105, 108, 108, 111, 112, 113, 119, 134, 141, 149, 152, 175], "ζ = 3/4*": [30, 36, 37, 39, 43, 44, 46, 51, 57, 58, 67, 70, 73, 86, 93, 94, 98, 99, 100, 101, 102, 104, 115, 117, 120, 131, 134, 137, 141, 160], "ζ = 3/2": [13, 27, 30, 38, 46, 49, 52, 53, 56, 64, 69, 70, 73, 84, 87, 94, 96, 101, 101, 103, 104, 105, 106, 109, 112, 113, 123, 124, 136, 156]}, "(ζ, ζ, 0)": {"ζ = 0": [0, 0, 0, 12, 15, 23, 38, 38, 41, 44, 52, 58, 66, 78, 79, 102, 103, 105, 105, 108, 108, 111, 112, 113, 119, 134, 141, 149, 152, 175], "ζ = 1/3*": [39, 39, 40, 51, 52, 52, 59, 65, 66, 68, 74, 80, 83, 93, 93, 94, 94, 95, 96, 101, 105, 105, 105, 107, 108, 109, 116, 120, 121, 122], "ζ = 1/2": [13, 27, 30, 38, 46, 49, 52, 53, 56, 64, 69, 70, 73, 84, 87, 94, 96, 101, 101, 103, 104, 105, 106, 109, 112, 113, 123, 124, 136, 156]}, "(0, 0, ζ)": {"ζ = 0": [0, 0, 0, 12, 12, 23, 38, 38, 41, 41, 52, 52, 58, 66, 79, 79, 103, 103, 105, 105, 108, 108, 113, 113, 118, 120, 147, 151, 152, 176], "ζ = 3/4*": [6, 6, 8, 12, 12, 21, 38, 38, 41, 41, 54, 54, 58, 66, 78, 78, 104, 104, 105, 105, 109, 109, 112, 112, 118, 120, 147, 150, 152, 176], "ζ = 3/2": [9, 9, 11, 11, 15, 16, 38, 38, 41, 41, 56, 56, 59, 65, 77, 77, 104, 104, 104, 104, 110, 110, 112, 112, 118, 120, 147, 150, 152, 176]}}, "density_of_states": {"bin_width_cm-1": 10, "percent_of_modes": [0, 1, 2, 8, 9, 10, 6, 7, 5, 13, 16, 8, 7, 5, 2, 2, 0, 0]}, "mean_frequency_cm-1": 85, "mean_frequency_by_element_cm-1": {"Bi": 71, "As": 90, "Te": 91}, "debye_temperature_of_the_mean_frequency_K": 163, "widest_gap_cm-1": 0, "zero_point_energy_meV_per_atom": 15.8, "vibrational_free_energy_meV_per_atom": {"50 K": 14, "100 K": 5, "200 K": -30, "298 K": -76, "600 K": -261, "1000 K": -568}, "vibrational_entropy_J_per_K_mol_atoms": {"50 K": 10.9, "100 K": 24.0, "200 K": 40.1, "298 K": 49.8, "600 K": 67.1, "1000 K": 79.8}, "isochoric_heat_capacity_J_per_K_mol_atoms": {"50 K": 15.5, "100 K": 21.8, "200 K": 24.1, "298 K": 24.5, "600 K": 24.8, "1000 K": 24.9}, "isochoric_specific_heat_at_298_K_J_per_g_K": 0.167, "mean_on_site_force_constant_N_per_m": {"Bi": 77, "As": 45, "Te": 69}, "rms_displacement_along_one_axis_at_298_K_Å": null, "rms_displacement_along_one_axis_at_0_K_Å": null, "rms_displacement_by_axis_at_298_K_Å": null}, "structure": {"cell": {"a": 4.304, "c": 62.139}, "sites": [["Bi", "3a", 0, 0, 0], ["Bi", "3a", 0, 0, 0.1056], ["Bi", "3a", 0, 0, 0.506], ["As", "3a", 0, 0, 0.6049], ["Te", "3a", 0, 0, 0.2009], ["Te", "3a", 0, 0, 0.2998], ["Te", "3a", 0, 0, 0.4107], ["Te", "3a", 0, 0, 0.6952], ["Te", "3a", 0, 0, 0.8058], ["Te", "3a", 0, 0, 0.9148]], "relaxed_in": "r²SCAN+rVV10", "starting_structure": "a calculated one, made by putting other elements into a structure from the Materials Project or the Crystallography Open Database and relaxing it with the learned potential PET-OMat"}, "ground_state": {"method": "r²SCAN+rVV10", "program": "dft", "energy_above_hull_meV_per_atom": 21, "magnetic_order": "none"}, "notes_on_the_results": {"notes": ["The zone's boundary is listed only where a wave doubles the cell. The softest mode there has 43% of its kinetic energy on Te, 36% on Bi and 21% on As, and moves the atoms mostly perpendicular to c. As moves furthest.", "The spectrum has no gap wider than 6 cm⁻¹.", "A mode at Γ or on the zone's boundary is too soft, beside the calculation's noise, to be sure of its frequency or that it's real, so the displacements are unsettled and may be far off, and the sums at 50 to 200 K are less sure than the rest."]}, "run_times": {"this_property": ["r²SCAN+rVV10 single point (10 atoms, 200 k-points): 40 s on 4 vCPUs (AMD EPYC).", "r²SCAN+rVV10 single point, 70 runs: from 23 s (10 atoms, 200 k-points) to 1.7 min (20 atoms, 100 k-points) on 16 vCPUs (AMD EPYC), summing to 62 min.", "r²SCAN DFPT permittivity and Born charges with their ground state (10 atoms, 169 k-points, further k-points of its own for the field's response): 2.0 min on 16 vCPUs (AMD EPYC).", "phonopy, phonon spectrum and thermal properties from given force constants (10 atoms): 2 s on 4 vCPUs (Intel Xeon).", "phonopy, phonon density of states from given force constants (10 atoms): 1 s on 4 vCPUs (Intel Xeon).", "phonopy, phonon dispersion from given force constants (10 atoms): 1 s on 4 vCPUs (Intel Xeon).", "Together these used 17 vCPU-hours."]}}